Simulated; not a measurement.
{"formula": "Ag5In2", "space_group": "C2/c", "property": "orbital make-up of the electronic states", "method": {"name": "r²SCAN, with Löwdin's projections of the states", "program": "our DFT code", "known_error": "In our tests on 61 crystals, our DFT code and VASP agreed within 0.05 eV on a centre and 1 point on a share nine times in ten, but another choice of orbitals often changes a share by 10 to 60% of itself, and typically moves a centre by 0.1 eV, or by 0.3 for an early metal's d and 0.7 for a metal's p."}, "notes": ["Our DFT code projects the states on free atoms' orbitals, made orthogonal by Löwdin's method, and our own script averages over energy, so counts and shares are approximate.", "A shell's centre is the mean energy of the middle 80% of its filled states, over all its element's atoms, and its marks are the means around their 10% and 90% points. Its count includes its share of the bonds, so a formally empty shell has one too.", "Energies are from the Fermi level, and states are counted down to −12 eV, or −17 for In 5s and In 5p. A shell may have gaps between its marks, so its centre is a mean and needn't be a level. Weight in a distant band can pull a mark far out, and the centre too.", "Densities of states are of both spins, and are converged to about 5%, except beside narrow peaks and in dips. Those at the Fermi level are averaged over about 0.1 eV, so beside a steep edge they take in its tail.", "The rest of the states lies in shells that aren't named, such as most elements' outer s, or in no orbital, as between the atoms. Most metals' empty p shells aren't projected on, so their neighbours' counts and shares take in part of that weight.", "These states are calculated without spin–orbit coupling, which would split In 5p."], "values": {"filled_shells": {"Ag 4d": {"electrons_per_atom": 9.8, "centre_eV": -4.99, "lower_mark_eV": -6.1, "upper_mark_eV": -3.8}, "In 5s": {"electrons_per_atom": 1.3, "centre_eV": -5.69, "lower_mark_eV": -9.0, "upper_mark_eV": -1.1}, "In 5p": {"electrons_per_atom": 2.4, "centre_eV": -3.6, "lower_mark_eV": -7.3, "upper_mark_eV": -0.6}}, "states_at_the_fermi_level_per_eV_per_atom": 0.31, "mean_states_per_eV_per_atom_in_ranges_from_the_fermi_level": {"−1.5 to 0 eV": 0.29, "−0.3 to 0 eV": 0.29, "0 to 0.3 eV": 0.28, "0 to 1.5 eV": 0.26}, "shares_at_the_fermi_level_percent": {"In 5p": 40, "In 5s": 12, "Ag 4d": 11, "the rest": 37}, "states_at_the_fermi_level_per_eV_per_atom_of_its_element": {"Ag 4d": 0.048, "In 5s": 0.13, "In 5p": 0.44}}, "structure": {"cell": {"a": 17.701, "b": 5.118, "c": 5.822, "beta": 91.45}, "sites": [["Ag", "4e", 0, 0.093, 0.25], ["Ag", "8f", 0.1452, 0.089, 0.528], ["Ag", "8f", 0.2184, 0.4183, 0.182], ["In", "8f", 0.0785, 0.3964, 0.8942]], "relaxed_in": "r²SCAN", "starting_structure": "a calculated one from the Alexandria database"}, "ground_state": {"method": "r²SCAN", "program": "our DFT code", "energy_above_hull_meV_per_atom": 36, "magnetic_order": "none"}, "notes_on_the_results": {"notes": ["Within 1.5 eV of the Fermi level the density of states, per eV and atom and averaged over about 0.1 eV, is highest (0.31) at the Fermi level. Within 1.5 eV of the Fermi level it is lowest (0.23) at +0.80 eV.", "The remaining notes are on the crystal's structure and ground state.", "Another structure of this formula, one from Alexandria in space group Cccm, lies 13 meV per atom below the crystal."]}, "run_times": {"this_property": ["Our DFT code, r²SCAN single point with density of states (14 atoms, 294 k-points, 2,156-point k-mesh for the density of states): 2.8 min on 16 vCPUs (Intel Xeon)."]}}